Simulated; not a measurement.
{"formula": "TlYIn2I6", "space_group": "R3", "property": "electric field gradients and quadrupole couplings", "method": {"name": "r²SCAN+rVV10", "program": "dft", "known_error": "In our tests on 74 crystals, 83 quadrupole couplings of various elements lay typically 10% from the measured ones, and within 25% four times in five, though small ones can be far off."}, "notes": ["The gradients are for atoms at rest. Vzz is the tensor's principal value of largest size. A coupling is the size of eQVzz/h, for the isotope's tabulated quadrupole moment Q (Stone, IAEA, INDC(NDS)-0833, 2021). A site's number counts its element's sites in the structure's order.", "Spin–orbit coupling is left out, which can move the gradients at and beside Tl, In and I. In our tests it moved some heavy elements' by next to nothing, and Bi's in Bi₂Se₃ by over half.", "We haven't compared a gradient at Tl with measurement, so the known error doesn't cover it.", "The remaining notes are on the crystal's structure and ground state.", "The gap of a halide in r²SCAN+rVV10 is typically 25 to 35% too narrow, by our tests.", "With spin–orbit coupling a gap in r²SCAN+rVV10 is usually too narrow, so it needn't be nearer the real one than the gap without."], "caution": "Some of these results are doubtful; see the notes after them.", "values": {"sites": {"Tl": {"Vzz_1e21_V_per_m2": 5.46, "asymmetry": 0.0}, "Y": {"Vzz_1e21_V_per_m2": -0.065, "asymmetry": 0.0}, "In1": {"Vzz_1e21_V_per_m2": 0.61, "asymmetry": 0.0, "isotope": "115In", "quadrupole_coupling_size_MHz": 11.4, "highest_NQR_line_MHz": 1.89}, "In2": {"Vzz_1e21_V_per_m2": 1.16, "asymmetry": 0.0, "isotope": "115In", "quadrupole_coupling_size_MHz": 21.6, "highest_NQR_line_MHz": 3.61}, "I1": {"Vzz_1e21_V_per_m2": 12.7, "asymmetry": 0.81, "Vzz_axis": "towards a neighbouring Y", "isotope": "127I", "quadrupole_coupling_size_MHz": 212, "highest_NQR_line_MHz": 57.8}, "I2": {"Vzz_1e21_V_per_m2": -11.0, "asymmetry": 0.64, "Vzz_axis": "at 76° to its shortest bond (to Y)", "isotope": "127I", "quadrupole_coupling_size_MHz": 183, "highest_NQR_line_MHz": 51.3}}}, "structure": {"cell": {"a": 8.585, "c": 20.799}, "sites": [["Tl", "3a", 0, 0, 0], ["Y", "3a", 0, 0, 0.4867], ["In", "3a", 0, 0, 0.278], ["In", "3a", 0, 0, 0.7985], ["I", "9b", 0.0188, 0.3992, 0.2324], ["I", "9b", 0.054, 0.6673, 0.0633]], "relaxed_in": "r²SCAN+rVV10", "starting_structure": "a calculated one from the Alexandria database"}, "ground_state": {"method": "r²SCAN+rVV10", "program": "dft", "energy_above_hull_meV_per_atom": 64, "magnetic_order": "none"}, "notes_on_the_results": {"notes": ["By Löwdin's projections, I1's p orbital along the axis of Vzz holds 1.70 electrons, and the two across it 1.80 each on average; I2's p orbital along the axis of Vzz holds 1.82 electrons, and the two across it 1.73 each on average. These counts move charge from anions to cations, so they compare only between sites with like neighbours, and to about 0.03 electron. In our tests an imbalance of under 0.2 electron followed the gradient poorly.", "Where the asymmetry is near 1, Vzz's sign and axis say little.", "The remaining notes are on the crystal's structure and ground state.", "The crystal's relaxation moved far from the starting structure."]}, "run_times": {"this_property": ["r²SCAN+rVV10 single point with electric field gradients (10 atoms, 98 k-points): 29 s on 4 vCPUs (AMD EPYC).", "r²SCAN+rVV10 single point (10 atoms, 98 k-points): 54 s on 4 vCPUs (Intel Xeon).", "Together these used 5.5 vCPU-minutes."]}}